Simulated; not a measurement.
{"formula": "Li2CeSe3", "space_group": "C2/m", "property": "band gap", "method": {"name": "HSE06, without phonons or spin–orbit coupling, but for the values that name the coupling", "program": "dft", "known_error": "In our three tests on gaps that end in an empty f level, HSE06 without spin–orbit coupling lay 0 to 1.1 eV above the measured optical gap."}, "notes": ["HSE06's band edges were sought on its k-mesh, at points where the ground state's bands lie at or near their edges, and where its own levels pointed to a narrower gap. So a place that symmetry doesn't fix is usually taken from those bands, and is only rough.", "Coordinates of k are in the reciprocal axes of the conventional cell.", "The remaining notes are on the crystal's structure and ground state.", "r²SCAN leaves the 4f electron of trivalent Ce at the Fermi level, which can make an insulator a metal. A partly filled 4f shell has several states in r²SCAN, and a calculation can end in one that is up to 0.1 eV per atom above the lowest."], "caution": "The crystal's structure or ground state is in some doubt; see the notes after the results.", "values": {"band_gap_eV": 1.82, "gap_type": "indirect", "valence_top_at": "zone-boundary point k = (0, 1, 0)", "conduction_bottom_at": "near k = (0.25, 0.25, 0.25)", "least_direct_gap_eV": 1.9, "least_direct_gap_at": "zone-boundary point k = (0, 1, 0)", "band_gap_with_spin_orbit_eV": 1.74}, "structure": {"cell": {"a": 7.08, "b": 12.25, "c": 6.821, "beta": 110.32}, "sites": [["Li", "2a", 0, 0, 0], ["Li", "2d", 0, 0.5, 0.5], ["Li", "4g", 0, 0.3323, 0], ["Ce", "4h", 0, 0.1666, 0.5], ["Se", "4i", 0.2456, 0, 0.7547], ["Se", "8j", 0.2476, 0.1689, 0.2499]], "relaxed_in": "r²SCAN", "starting_structure": "a calculated one from the Alexandria database"}, "ground_state": {"method": "r²SCAN", "program": "dft", "energy_above_hull_meV_per_atom": 33, "band_gap_eV": 1.09, "magnetic_order": "none"}, "notes_on_the_results": {"notes": ["The gap with spin–orbit coupling is HSE06's, less the 0.08 eV that the coupling takes from the gap in r²SCAN on this structure.", "The remaining notes are on the crystal's structure and ground state.", "Its Ce comes out tetravalent, with no moment, which is doubtful in a compound without N, O, F or Cl: in our tests Ce was trivalent in all 30 such compounds that had a gap and a measured structure, though most of their formulas ask for that. So the real crystal, if it exists, may have moments on Ce, and then a narrower gap or none, whatever the method's usual error."]}, "run_times": {"this_property": ["HSE06 single point with band energies (12 atoms, 4×4×4 k-mesh, bands at 3 k-points): 83 s on 16 vCPUs (AMD EPYC).", "r²SCAN+SOC single point with band energies (12 atoms, 36 k-points, with a search for the band edges over many further k-points): 8 s on 16 vCPUs (AMD EPYC).", "Together these used 24 vCPU-minutes.", "Of these, the runs added for a study of the band edges with spin–orbit coupling (methods run: r²SCAN+SOC) used 2.1 vCPU-minutes.", "A calculation may also rest on runs that weren't added for it."]}}